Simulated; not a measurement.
{"formula": "Rb2ZnSnF6", "space_group": "Fm-3m", "property": "effective masses", "method": {"name": "r²SCAN without spin–orbit coupling or phonons, as the bare bands' conductivity masses, averaged over each edge's carriers at 300 K", "program": "The DFT code and BoltzTraP2 26.3.1", "known_error": "In our tests against HSE06 with spin–orbit coupling, r²SCAN's mean masses were 8% off for the electrons of 12 semiconductors and 13% off for the holes of nine, which were mostly too light."}, "notes": ["The distance to the next band is the least at one k-point, among the states within 0.1 eV of the edge.", "Spin–orbit coupling on its heavy atoms can change the masses markedly.", "The remaining notes are on the crystal's structure and ground state.", "The gap of a halide in r²SCAN is typically 25 to 35% too narrow, by our tests."], "structure": {"cell": {"a": 8.771}, "sites": [["Rb", "8c", 0.25, 0.25, 0.25], ["Zn", "4a", 0, 0, 0], ["Sn", "4b", 0.5, 0.5, 0.5], ["F", "24e", 0.232, 0, 0]], "relaxed_in": "r²SCAN", "starting_structure": "a calculated one from the Alexandria database"}, "values": {"electron_mass_mₑ": 0.72, "electron_density_of_states_mass_mₑ": 1.8, "effective_density_of_conduction_states_at_300_K_per_cm3": 6.2e+19, "conduction_bottom_at": "L", "distance_to_the_next_conduction_band_eV": 1.33, "hole_mass_mₑ": 1.1, "hole_density_of_states_mass_mₑ": 3.3, "effective_density_of_valence_states_at_300_K_per_cm3": 1.5e+20, "valence_top_at": "X", "distance_to_the_next_valence_band_eV": 2.47}, "ground_state": {"method": "r²SCAN", "program": "dft", "energy_above_hull_meV_per_atom": 76, "magnetic_order": "none"}, "run_times": {"this_property": ["r²SCAN single point with band energies, 3 runs (10 atoms, 4×4×4 k-mesh): from 6 s (bands at 16 k-points) to 11 s (bands at 119 k-points) on 4 vCPUs (Intel Xeon), summing to 24 s.", "r²SCAN single point with band energies, 3 runs (10 atoms, 4×4×4 k-mesh): from 4 s (bands at 208 k-points) to 11 s (bands at 320 k-points) on 16 vCPUs, summing to 21 s.", "BoltzTraP2, band interpolation and Boltzmann transport (10 atoms, 2 bands, 323 irreducible k-points): 9 s on 4 vCPUs (Intel Xeon).", "Together these used 7.8 vCPU-minutes."]}}